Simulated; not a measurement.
{"defect": "a vacancy of O", "place": "3.2 Å into the amorphous Al₂O₃ from interface 2, the lower cation-terminated (001) face of InAs under Al₂O₃", "stack": "Al₂O₃ on In-terminated InAs(001)", "series": ["the O vacancy in a stack of Al₂O₃ on In-terminated InAs(001), by its depth at interface 2, the lower cation-terminated (001) face of InAs under Al₂O₃"], "model": "The clean cell has 256 atoms and is 12.2 × 12.2 Å in the plane. It repeats 16 Å of InAs and 13 Å of amorphous Al₂O₃, with no vacuum. The cell is a periodic stack of 16 Å of InAs(001), at its own r²SCAN lattice in the plane, and 13 Å of amorphous Al₂O₃, of about 3.2 g/cm³. The channel's two faces have 34 In–O and 2 In–H bonds. The film has just enough oxygen to close every shell. The learned potentials NEP89 and PET-MAD melted the film and cooled it over about 140 ps, with restraints that kept the faces' chosen bonds, the layers and a small dipole, and kept it from crystallising. It was chosen from several such quenches for a clean gap and a weak field in the channel, in r²SCAN. r²SCAN made and undid 24 defects in it, to let it settle, and relaxed its atoms and its period. A real interface has many local structures, and this is only one model.", "method": "Plane-wave PAW DFT in our DFT code, with waves that fade out about a cutoff of 510 eV and end at 561, the one k-point (¼, ¼, ¼) and 0.01 eV of Gaussian smearing. The meta-GGA r²SCAN and the screened hybrid HSE06 each relaxed all the atoms, at a fixed lattice. The learned potential PET-MAD, which knows no charge, relaxed 54 starts near this site and proposed 20 forms. Rough neutral single points, and then the relaxed states' orbitals, suggested which charges could be stable with the Fermi level between about -1.6 and 2.5 eV on HSE06's scale below. No charge past ±4 was tried, nor past ±2 in a cell that differs from the clean one only by an O atom or an added H. r²SCAN relaxed the likeliest forms, and some that were built by rule, with the charge +2, +1 or 0. In each charge that it held, it also relaxed any new form among the lowest two that another learned potential found from those forms and 32 or more distortions. That search had two rounds, whose starts and forms are counted together, repeats included. The second had more and other distortions, and handed up to twice as many forms to r²SCAN. HSE06 relaxed the lowest of them and further starts, with the charge +2, +1 or 0. Each charge's lowest state was then solved again, in every functional, with a free spin and a search for lower electronic states. A charge counts only if it stays at the defect. Its periodic images are removed by this study's own solution of Komsa and Pasquarello's model, with a Gaussian charge and a fitted dipole between layers of calculated permittivity, lined up at the far atoms. As a check, HSE06 relaxed each state again in a cell of twice the area, without that search. A layer's band edges are calculated apart, in the same functional on a k-mesh, and lined up by the potential at its inner atoms. They are the bulk material's, and lack a thin layer's confinement, though a monolayer's are those of the lone sheet. A crystal's have r²SCAN's shift from spin–orbit coupling, which nothing else has, and a glass's lie in the tails of its bands. No energy has vibrations or temperature.", "known_errors": "Against 10 measured levels of dangling bonds at Si and SiC under SiO₂, HSE06 was 0.58 eV off on average (28% of the gap). That failed our check, as it did no better between like cases than predicting no change. On Si its +1/0 levels were on average 0.31 eV too low (28%), and its 0/−1 levels 0.13 eV too high (12%). On SiC those of a C adatom over a second-layer C, which may not be the measured centre, were 2.01 eV too high (62%). Against 46 measured levels of main-group defects in bulk crystals, placed in the middle of such stacks' channels, HSE06 gave a value for 43, and was 0.13 eV off on average (7% of the gap). That missed our marks, but beat predicting no change between like cases. Against 24 measured levels of transition metals placed likewise, HSE06 was 0.18 eV off on average (13% of the gap). That passed our check. Against 9 measured levels in insulators, which are less surely assigned, HSE06 gave a value for 7, and was 0.54 eV off on average (8% of the insulator's calculated gap), mostly too low. That missed our marks, but beat predicting no change between like cases. Against 36 measured valence offsets at insulators, HSE06 was 0.73 eV off on average (36% of their size), mostly too low. That missed our marks, but beat predicting no change between like cases. HSE06's isotropic hyperfine couplings were a median of 22% from 9 measured ones. That missed our marks, but beat predicting no change between like cases. This stack's HSE06 barrier for holes from InAs into amorphous Al₂O₃, as a mean over its interfaces, is 0.59 eV (22%) under the median of 2 laboratories' measurements. This stack's HSE06 barrier for electrons from the valence edge of InAs into amorphous Al₂O₃, as a mean over its interfaces, is 0.10 eV (3%) under the median of 2 laboratories' measurements. A 4×4 k-mesh moved r²SCAN's formation energies of seven defects by up to 0.03 eV (about 1%) in a stack on Si that is 12 Å wide, and a Si vacancy's by 0.18 eV (about 5%) in one of 11 Å. The search for forms had one round unless the method says two, and it can miss a lower one, above all in a glass. After one round, a harder search put some charge over 0.1 eV lower in r²SCAN in 18 of 70 random defects, by 0.55 eV on average (19% of those formation energies) and up to 1.3. After two, a third round did so in 8 of 50 others, by 0.47 eV on average (23% of those formation energies) and up to 1.0. A state with fewer than two unpaired electrons had our DFT code's light search for lower electronic states, and its standard one lowered none of 180 such states. In 139 defects, VASP's r²SCAN levels on the same structures differed by 0.02 eV on average (0.8% of the first layer's HSE06 gap).", "notes": ["In r²SCAN charge +2 lies 1.05 eV lower, by its relaxation alone, once the defect has moved to a site nearby, which isn't counted here.", "In r²SCAN charge 0 lies 0.73 eV lower, by its relaxation alone, once the defect has moved to a site nearby, which isn't counted here.", "In charge 0 the atoms ended in different forms in HSE06 and r²SCAN, so part of their difference is one of structure.", "No vacancy was annealed. An ionic glass can close up around an ionised one, so charge +2 may reach lower forms, which would raise its levels. In two bulk cells of amorphous IGZO, anneals gained 0.5 to 0.9 eV, though much of that may have been the glass's own ageing.", "The defect may have further levels in its own layer's wider gap, since a charge whose orbital lies in the bands of InAs can't be kept on it here.", "At a level outside the gap of InAs, one of the two charges would in time give its carrier to those bands. It stays at the defect here, since this thin cell's gap is wider or its own atoms hold it.", "In the cell of twice the area, the stack rearranged far from the defect in charge +2 and 0, so that gives no check."], "conventions": "Edges, levels and orbitals count from each functional's own valence edge of InAs, where that layer comes nearest to the defect. A formation energy has the Fermi level there, and exchanges atoms with O₂ molecules. Atoms keep their numbers in the clean stack. The near atoms' places count from the defect's centre, with z across the layers. Each is at its periodic image nearest that, so a bond may cross the cell's edge. An IAO charge is an atom's charge in our DFT code's intrinsic atomic orbitals. A distortion includes any shift of whole layers against each other, which so small a cell can exaggerate.", "the_site_in_the_clean_stack_in_HSE06": {"atoms": [{"atom": "O246", "bonds_angstrom": ["Al 1.754", "Al 1.811", "Al 1.832"], "bond_angles_degrees": [113.4, 121.4, 123.1], "iao_charge": -0.89}], "distances_between_its_neighbours_angstrom": [3.0, 3.13, 3.18]}, "band_edges_eV": {"HSE06": {"InAs": {"valence": 0.0, "conduction": 0.25}, "amorphous Al₂O₃": {"valence": -1.98, "conduction": 3.46}}, "HISS": {"InAs": {"valence": 0.0, "conduction": 0.55}, "amorphous Al₂O₃": {"valence": -2.49, "conduction": 4.02}}, "TASK": {"InAs": {"valence": 0.0, "conduction": 0.57}, "amorphous Al₂O₃": {"valence": -1.51, "conduction": 4.61}}, "r²SCAN": {"InAs": {"valence": 0.0, "conduction": -0.02}, "amorphous Al₂O₃": {"valence": -1.4, "conduction": 2.98}}}, "lowest held charges as the Fermi level rises through the gap of InAs": {"HSE06": ["+2"], "HISS": ["+2"], "TASK": ["+2"], "r²SCAN": ["+2"]}, "charge_transition_levels": [{"charges": "+2/+1", "eV": {"HSE06": 3.45, "HISS": 3.77, "TASK": 3.5, "r²SCAN": 3.16}, "against InAs": {"over the conduction edge": ["HSE06", "HISS", "TASK", "r²SCAN"]}, "in_HSE06": {"both_charges_can_be_the_lowest": false, "note": "The two charges differ in their bonds, so the distortion and any relaxation energy include that rebonding, which may have a barrier.", "from the edges of InAs, eV": {"over_valence": 3.45, "under_conduction": -3.21}, "from the edges of amorphous Al₂O₃, eV": {"over_valence": 5.43, "under_conduction": 0.01}}}, {"charges": "+2/0", "eV": {"HSE06": 2.05, "HISS": 2.4, "TASK": 2.0, "r²SCAN": 1.86}, "against InAs": {"over the conduction edge": ["HSE06", "HISS", "TASK", "r²SCAN"]}, "in_HSE06": {"both_charges_can_be_the_lowest": true, "note": "The two charges differ in their bonds, so the distortion and any relaxation energy include that rebonding, which may have a barrier.", "from the edges of InAs, eV": {"over_valence": 2.05, "under_conduction": -1.8}, "from the edges of amorphous Al₂O₃, eV": {"over_valence": 4.02, "under_conduction": 1.41}}}, {"charges": "+1/0", "eV": {"HSE06": 0.64, "HISS": 1.02, "TASK": 0.49, "r²SCAN": 0.57}, "against InAs": {"over the conduction edge": ["HSE06", "HISS", "r²SCAN"], "in the gap": ["TASK"]}, "in_HSE06": {"both_charges_can_be_the_lowest": false, "note": "The two charges differ in their bonds, so the distortion and any relaxation energy include that rebonding, which may have a barrier.", "from the edges of InAs, eV": {"over_valence": 0.64, "under_conduction": -0.4}, "from the edges of amorphous Al₂O₃, eV": {"over_valence": 2.62, "under_conduction": 2.82}}}], "U = E(q+1) + E(q−1) − 2E(q), in eV, by q": {"+1": {"HSE06": -2.81, "HISS": -2.76, "TASK": -3.01, "r²SCAN": -2.58}}, "charge_states": [{"charge": "+2", "formation_energy_eV": {"HSE06": 1.91, "HISS": 1.79, "r²SCAN": 2.74}, "in_HSE06": {"net_spin_moment_mu_B": 0, "atoms": [{"atom": "Al183", "bonds_angstrom": {"O102": 1.677, "O222": 1.776, "O124": 1.804, "O165": 1.81}, "bond_angles_degrees": [90.2, 96.9, 104.9, 112.3, 123.5, 129.0], "iao_charge": 1.33, "iao_charge_in_the_clean_stack": 1.33}, {"atom": "Al255", "bonds_angstrom": {"O102": 1.705, "O203": 1.791, "O108": 1.797, "O186": 1.96}, "bond_angles_degrees": [79.8, 88.2, 94.9, 96.1, 167.3, 168.9], "iao_charge": 1.36, "iao_charge_in_the_clean_stack": 1.36}, {"atom": "Al145", "bonds_angstrom": {"O181": 1.686, "O222": 1.762, "O211": 1.771, "O199": 1.868}, "bond_angles_degrees": [82.6, 108.6, 110.3, 112.3, 117.5, 123.3], "iao_charge": 1.36, "iao_charge_in_the_clean_stack": 1.34}, {"atom": "In4", "bonds_angstrom": {"O108": 2.148, "O107": 2.189, "As9": 2.618, "As12": 2.659}, "bond_angles_degrees": [72.6, 107.0, 111.9, 115.9, 116.1, 121.8], "iao_charge": 0.77, "iao_charge_in_the_clean_stack": 0.85}, {"atom": "O102", "bonds_angstrom": {"Al183": 1.677, "Al255": 1.705}, "bond_angles_degrees": [130.1], "iao_charge": -0.93, "iao_charge_in_the_clean_stack": -0.85}, {"atom": "In5", "bonds_angstrom": {"O109": 2.041, "O124": 2.168, "As10": 2.591, "As13": 2.632}, "bond_angles_degrees": [85.5, 97.5, 111.1, 113.9, 122.7, 123.3], "iao_charge": 0.78, "iao_charge_in_the_clean_stack": 0.8}, {"atom": "O124", "bonds_angstrom": {"Al233": 1.789, "Al183": 1.804, "In5": 2.168}, "bond_angles_degrees": [111.2, 116.8, 119.5], "iao_charge": -0.87, "iao_charge_in_the_clean_stack": -0.9}, {"atom": "Al220", "bonds_angstrom": {"O177": 1.777, "O219": 1.9, "O114": 1.922, "O121": 1.934, "O222": 1.966}, "iao_charge": 1.31, "iao_charge_in_the_clean_stack": 1.29}], "distances_across_the_defect_angstrom": {"Al183–Al255": 3.07, "Al183–Al145": 3.1, "Al255–Al145": 3.92}, "new_bonds_angstrom": {"In4–O107": 2.19, "In5–O124": 2.17, "In6–O109": 2.33, "O102–Al255": 1.7, "Al145–O199": 1.87, "Al156–O198": 1.91, "Al183–O222": 1.78, "O186–Al255": 1.96}, "broken_bonds_angstrom": {"In4–O102": 3.4, "In5–O102": 3.76, "O124–Al220": 2.49, "Al154–O177": 2.41, "Al156–O222": 3.28, "O198–Al232": 3.28, "O199–Al255": 2.96}, "largest_move_of_a_host_atom_angstrom": {"within 5 Å": 1.35, "beyond": 0.48}, "included_correction_for_periodic_images_eV": 0.29, "near_atoms_angstrom": {"Al183": [1.28, -0.65, 1.03], "O102": [0.16, 0.39, 1.72], "O222": [1.03, -1.45, -0.53], "Al145": [-0.01, -0.78, -1.78], "O199": [-1.32, 0.51, -1.45], "Al255": [-0.55, 1.81, 1.1], "O211": [0.82, 0.59, -2.54], "O186": [1.25, 2.46, 0.69], "O165": [2.82, 0.19, 0.61], "O158": [-1.77, -2.09, 1.16], "Al251": [-0.43, 1.83, -2.4], "O124": [1.03, -2.22, 1.89], "O108": [-2.19, 1.45, 1.73], "Al233": [-0.43, -3.06, 1.3], "Al122": [2.82, 1.91, 0.14], "O181": [-0.57, -2.01, -2.8], "O203": [-0.94, 3.45, 0.5], "Al220": [1.88, -3.2, -0.24], "O121": [0.03, -3.77, -0.28], "O219": [3.43, -2.39, 0.5], "In4": [-2.24, 1.45, 3.88], "O177": [2.69, -3.5, -1.8], "In5": [1.53, -2.28, 4.0], "O114": [2.01, -4.91, 0.63], "O107": [-3.77, 2.86, 3.19], "O109": [3.2, -3.29, 3.41], "As12": [-0.22, 2.69, 5.09], "As13": [2.74, -0.3, 5.25], "As9": [-3.5, -0.55, 5.01], "As10": [-0.37, -3.38, 5.37]}}, "higher_forms_without_the_electronic_search": {"HSE06": [{"eV_higher": 0.03, "net_spin_moment_mu_B": 0, "new_bonds_angstrom": {"O109–Al183": 1.8, "O119–Al255": 2.01, "Al145–O171": 1.84, "O221–Al255": 1.9, "Al224–O235": 2.03}, "broken_bonds_angstrom": {"O140–Al224": 3.0, "O171–Al217": 2.82, "Al192–O212": 2.54}}], "r²SCAN": [{"eV_higher": 0.16, "net_spin_moment_mu_B": 0, "new_bonds_angstrom": {"O109–Al183": 1.8, "O119–Al255": 2.0, "Al145–O171": 1.85, "O221–Al255": 1.91, "Al224–O235": 2.03}, "broken_bonds_angstrom": {"O140–Al224": 3.0, "O171–Al217": 2.81, "Al192–O212": 2.53}}, {"eV_higher": 0.36, "net_spin_moment_mu_B": 0, "new_bonds_angstrom": {"O109–Al183": 1.8, "O119–Al255": 2.07, "Al145–O171": 1.85, "O221–Al255": 1.89}, "broken_bonds_angstrom": {"Al160–O221": 2.58, "O171–Al217": 2.77}}, {"eV_higher": 0.84, "net_spin_moment_mu_B": 0, "new_bonds_angstrom": {"O109–Al183": 1.79, "Al145–O171": 1.9, "Al156–O198": 2.09, "O186–Al255": 1.93}, "broken_bonds_angstrom": {"Al160–O221": 2.55, "O198–Al232": 2.95}}, {"eV_higher": 0.91, "net_spin_moment_mu_B": 0, "new_bonds_angstrom": {"In4–O107": 2.19, "In5–O124": 2.2, "In6–O109": 2.37, "O102–Al255": 1.73, "Al145–O199": 1.87, "Al156–O198": 1.89, "O158–Al183": 1.9, "O168–Al193": 2.03, "Al183–O222": 1.76, "O186–Al255": 1.88, "O221–Al253": 1.94}, "broken_bonds_angstrom": {"In4–O102": 3.21, "In5–O102": 3.47, "O124–Al220": 2.34, "O140–Al253": 2.93, "Al154–O177": 2.33, "Al156–O222": 3.4, "Al160–O221": 2.81, "O165–Al183": 3.27, "O198–Al232": 3.41, "O199–Al255": 3.06}}]}}, {"charge": "+1", "formation_energy_eV": {"HSE06": 5.36, "HISS": 5.56, "r²SCAN": 5.9}, "in_HSE06": {"net_spin_moment_mu_B": 1, "atoms": [{"atom": "Al183", "bonds_angstrom": {"O124": 1.767, "O102": 1.77, "O165": 1.825}, "bond_angles_degrees": [100.4, 106.8, 124.6], "iao_charge": 1.11, "iao_charge_in_the_clean_stack": 1.33}, {"atom": "Al255", "bonds_angstrom": {"O203": 1.779, "O108": 1.785, "O199": 1.854, "O186": 2.087}, "bond_angles_degrees": [76.7, 100.0, 106.8, 108.2, 120.9, 129.7], "iao_charge": 1.18, "iao_charge_in_the_clean_stack": 1.36}, {"atom": "Al145", "bonds_angstrom": {"O181": 1.681, "O222": 1.718, "O211": 1.744, "O171": 1.898}, "bond_angles_degrees": [85.6, 92.4, 107.2, 110.2, 114.3, 132.7], "iao_charge": 1.33, "iao_charge_in_the_clean_stack": 1.34}, {"atom": "O198", "bonds_angstrom": {"Al142": 1.747, "Al217": 1.758, "Al156": 2.041}, "bond_angles_degrees": [104.3, 107.9, 123.5], "iao_charge": -0.89, "iao_charge_in_the_clean_stack": -0.89}, {"atom": "Al232", "bonds_angstrom": {"O150": 1.811, "O141": 1.854, "O125": 1.896, "O218": 1.941, "O129": 2.115}, "iao_charge": 1.33, "iao_charge_in_the_clean_stack": 1.3}], "distances_across_the_defect_angstrom": {"Al183–Al255": 2.96, "Al183–Al145": 3.86, "Al255–Al145": 4.24}, "new_bonds_angstrom": {"Al145–O171": 1.9, "Al156–O198": 2.04, "O186–Al255": 2.09}, "broken_bonds_angstrom": {"O198–Al232": 2.96}, "largest_move_of_a_host_atom_angstrom": {"within 5 Å": 1.01, "beyond": 0.43}, "hirshfeld_spins": {"Al183": 0.35, "Al255": 0.24, "O186": 0.07}, "hyperfine_couplings_MHz": [{"atom": "Al183", "isotope": "Al-27", "isotropic": 558.9, "principal_values": [529.4, 529.6, 617.6]}, {"atom": "Al255", "isotope": "Al-27", "isotropic": 261.1, "principal_values": [244.2, 244.8, 294.4]}, {"atom": "O186", "isotope": "O-17", "isotropic": -95.4, "principal_values": [-115.3, -85.6, -85.5]}, {"atom": "O102", "isotope": "O-17", "isotropic": -55.0, "principal_values": [-69.1, -48.4, -47.7]}], "localised_orbitals": [{"eV": -0.32, "spin": "up", "filling": 1.0, "share_on_the_near_atoms": 0.87, "largest_shares": {"Al183": 0.32, "Al255": 0.2, "O186": 0.09, "O102": 0.07}}], "included_correction_for_periodic_images_eV": 0.08, "near_atoms_angstrom": {"Al183": [1.0, -0.45, 1.18], "Al255": [-0.92, 1.66, 0.39], "O199": [-1.49, 1.05, -1.26], "O186": [1.04, 2.31, 0.67], "O165": [2.59, 0.14, 0.51], "O124": [1.03, -2.21, 1.09], "O211": [0.75, 0.71, -2.52], "O222": [1.47, -1.83, -1.49], "Al145": [0.45, -1.0, -2.6], "O102": [0.46, -0.22, 2.85], "O158": [-1.77, -2.03, 1.21], "O108": [-2.17, 1.26, 1.6], "Al251": [-0.49, 1.96, -2.44], "Al233": [-0.49, -3.09, 1.06], "Al122": [2.7, 1.9, 0.17], "O203": [-1.07, 3.43, 0.37], "O181": [-0.84, -1.91, -3.17], "Al217": [2.54, 0.72, -2.77], "Al142": [3.79, -0.85, -0.42], "O198": [3.53, -0.59, -2.13], "O171": [1.78, -1.02, -3.96], "Al156": [2.69, -2.28, -2.9], "O141": [-4.22, 1.16, -2.02], "O218": [5.47, -0.21, -0.3], "Al232": [-5.95, 0.5, -1.92], "O129": [-5.7, -1.52, -2.52], "O125": [6.06, 2.27, -1.28], "O150": [5.63, 0.9, -3.57]}}, "change of HSE06's formation energy in a cell of twice the area, eV": 0.0, "higher_forms_without_the_electronic_search": {"r²SCAN": [{"eV_higher": 0.17, "net_spin_moment_mu_B": 1, "new_bonds_angstrom": {"Al145–O199": 2.16, "Al156–O198": 1.96, "O186–Al255": 1.97}, "broken_bonds_angstrom": {"O198–Al232": 3.0}}]}}, {"charge": "0", "formation_energy_eV": {"HSE06": 6.01, "HISS": 6.58, "r²SCAN": 6.47}, "in_HSE06": {"net_spin_moment_mu_B": 0, "atoms": [{"atom": "Al183", "bonds_angstrom": {"O102": 1.809, "O124": 1.815, "O165": 1.869, "Al255": 2.683, "Al145": 2.773}, "iao_charge": 0.94, "iao_charge_in_the_clean_stack": 1.33}, {"atom": "Al255", "bonds_angstrom": {"O108": 1.804, "O203": 1.818, "O199": 1.945, "O186": 2.162, "Al183": 2.683}, "iao_charge": 1.06, "iao_charge_in_the_clean_stack": 1.36}, {"atom": "Al145", "bonds_angstrom": {"O211": 1.765, "O222": 1.786, "O181": 1.798, "O199": 2.05, "Al183": 2.773}, "iao_charge": 1.14, "iao_charge_in_the_clean_stack": 1.34}, {"atom": "O140", "bonds_angstrom": {"Al178": 1.739, "Al176": 1.799, "Al253": 1.85}, "bond_angles_degrees": [96.6, 108.8, 141.3], "iao_charge": -0.91, "iao_charge_in_the_clean_stack": -0.9}, {"atom": "Al224", "bonds_angstrom": {"O149": 1.795, "O230": 1.799, "O131": 1.82, "O208": 1.833, "O235": 2.153}, "iao_charge": 1.34, "iao_charge_in_the_clean_stack": 1.34}, {"atom": "Al160", "bonds_angstrom": {"O125": 1.727, "O202": 1.754, "O201": 1.783, "O242": 1.824}, "bond_angles_degrees": [87.4, 97.6, 105.8, 118.4, 119.7, 124.7], "iao_charge": 1.33, "iao_charge_in_the_clean_stack": 1.32}, {"atom": "O221", "bonds_angstrom": {"Al241": 1.832, "Al161": 1.906, "Al253": 2.01, "Al196": 2.012}, "bond_angles_degrees": [88.1, 97.5, 103.8, 114.0, 117.8, 127.7], "iao_charge": -0.87, "iao_charge_in_the_clean_stack": -0.9}, {"atom": "Al196", "bonds_angstrom": {"O141": 1.842, "O125": 1.86, "O119": 1.897, "O187": 1.967, "O221": 2.012}, "iao_charge": 1.33, "iao_charge_in_the_clean_stack": 1.32}], "distances_across_the_defect_angstrom": {"Al183–Al255": 2.68, "Al183–Al145": 2.77, "Al255–Al145": 2.88}, "new_bonds_angstrom": {"O119–Al251": 2.1, "Al145–O199": 2.05, "Al156–O198": 1.96, "O181–Al245": 2.01, "Al183–Al255": 2.68, "O186–Al255": 2.16, "O221–Al253": 2.01, "Al224–O235": 2.15}, "broken_bonds_angstrom": {"O140–Al224": 3.16, "Al160–O221": 2.77, "Al196–O206": 2.55, "O198–Al232": 3.11, "O225–Al253": 2.33}, "largest_move_of_a_host_atom_angstrom": {"within 5 Å": 0.67, "beyond": 0.69}, "localised_orbitals": [{"eV": -0.27, "spin": "both", "filling": 1.0, "share_on_the_near_atoms": 0.87, "largest_shares": {"Al183": 0.24, "Al255": 0.17, "Al145": 0.12, "O199": 0.07}}], "included_correction_for_periodic_images_eV": 0.0, "near_atoms_angstrom": {"Al183": [0.99, -0.55, 1.1], "Al145": [0.05, -0.58, -1.51], "Al255": [-0.73, 1.4, 0.43], "O199": [-1.46, 0.78, -1.26], "O211": [0.68, 0.8, -2.41], "O222": [1.34, -1.81, -1.36], "O186": [1.21, 2.3, 0.74], "O165": [2.68, 0.08, 0.6], "O124": [1.02, -2.36, 1.17], "O108": [-2.07, 1.14, 1.61], "O102": [0.48, -0.3, 2.82], "O158": [-1.77, -2.17, 1.13], "O181": [-1.07, -1.48, -2.59], "Al251": [-0.71, 2.1, -2.34], "Al122": [2.77, 1.82, 0.13], "O203": [-0.97, 3.2, 0.34], "Al233": [-0.5, -3.25, 1.04], "Al241": [-3.6, 2.11, 1.56], "O119": [-2.35, 3.33, -1.91], "O141": [-4.04, 0.89, -2.16], "Al253": [-2.12, 4.38, -0.3], "O221": [-3.7, 3.2, 0.1], "O202": [4.23, 2.52, 0.8], "Al196": [-4.13, 2.69, -1.79], "O242": [-5.14, 1.2, 1.27], "Al178": [-0.49, -5.59, -1.21], "O131": [-1.34, -4.18, -3.99], "O140": [-1.94, 5.72, -1.56], "Al176": [-2.76, 4.86, -2.9], "O208": [0.46, -5.7, -2.66], "Al160": [5.92, 2.28, 0.37], "O125": [-5.85, 2.17, -1.3], "O187": [-4.13, 3.75, -3.45], "O149": [-1.48, 4.99, -4.21], "Al161": [-4.73, 4.78, 0.39], "O201": [-5.95, 3.79, 1.25], "Al224": [-0.45, -5.75, -4.25], "O230": [1.2, -5.74, -4.96], "O235": [-1.02, -5.45, -6.3]}}, "higher_forms_without_the_electronic_search": {"HSE06": [{"eV_higher": 0.15, "net_spin_moment_mu_B": 0, "new_bonds_angstrom": {"In7–O186": 2.47, "Al145–O171": 1.88, "Al156–O198": 2.13, "Al183–Al255": 2.64}, "broken_bonds_angstrom": {"O171–Al217": 2.51, "O198–Al232": 2.9}}], "r²SCAN": [{"eV_higher": 0.17, "net_spin_moment_mu_B": 0, "new_bonds_angstrom": {"Al183–Al255": 2.81, "O186–Al255": 2.1}}]}}], "to_add_to_HSE06's_formation_energies_eV": {"with O from amorphous Al₂O₃ that is in equilibrium with the element Al": -5.0}, "agreement_of_the_functionals": {"formation_energies_of_one_sign": "3 of 3"}, "run_times": ["r²SCAN relaxation in our DFT code, 10 runs (255 to 256 atoms): 126 to 508 s each on 16 vCPUs (AMD EPYC, Intel Xeon, Intel Xeon 6975P-C).", "search of the defect's forms with the learned potential PET-MAD, 2 runs (255 atoms): 303 to 377 s each on 16 vCPUs (AMD EPYC, Intel Xeon).", "r²SCAN single point with a search for lower states in our DFT code (256 atoms): 169 s on 32 vCPUs (Intel Xeon).", "r²SCAN rough single points on the proposed forms in our DFT code, 6 runs (255 atoms): 125 to 283 s each on 16 vCPUs (AMD EPYC, AMD EPYC 9755, Intel Xeon).", "r²SCAN relaxation in our DFT code, 19 runs (255 to 256 atoms): 13 to 33 s each on one H100.", "relaxations with a learned potential, and not DFT, 6 runs (255 atoms): 8 to 17 s each on one shared H100.", "r²SCAN single point with a search for lower states in our DFT code, 4 runs (255 atoms): 15 to 20 s each on one H100.", "HSE06 relaxation in our DFT code, 9 runs (255 to 511 atoms): 21 to 124 s each on one H100.", "HSE06 single point with a search for lower states in our DFT code (256 atoms): 52 s on one H200.", "HSE06 single point with a search for lower states in our DFT code, 5 runs (255 atoms): 49 to 127 s each on one H100.", "HISS single point with a search for lower states in our DFT code, 3 runs (255 atoms): 63 to 79 s each on one H100.", "HISS single point with a search for lower states in our DFT code (256 atoms): 79 s on one H200.", "TASK single point with a search for lower states in our DFT code, 3 runs (255 atoms): 15 to 22 s each on one H100.", "TASK single point with a search for lower states in our DFT code (256 atoms): 122 s on 32 vCPUs (AMD EPYC).", "HSE06 relaxation in our DFT code (512 atoms): 60 s on one H200."]}